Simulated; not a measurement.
{"formula": "TaNi3", "space_group": "I4/mmm", "property": "vacancy", "of": {"defect": "Ta vacancy", "charge": 0}, "method": {"name": "r²SCAN supercell, relaxed in a fixed cell", "program": "dft", "known_error": "In 25 pure metals the vacancy's energy was 0.3 eV from the measured one on average and up to 1.1 eV off; no alloy or metallic compound was checked, and of magnetic compounds only two oxides, whose O vacancies were 0.3 and 0.9 eV too high."}, "notes": ["It is in a supercell of 64 atoms that repeats every 10.2 Å.", "In the compound the chemical potential of Ta is at most its element's, and wherever it is lower, the vacancy costs less by as much.", "The values leave out spin–orbit coupling."], "values": {"formation_energy_with_its_atom_put_in_its_element_eV": 3.86, "the_same_with_no_atom_moved_eV": 3.99, "element_as": "bcc Ta (space group Im-3m)", "change_of_net_moment_muB": 0.0}, "structure": {"cell": {"a": 3.599, "c": 7.416}, "sites": [["Ta", "2a", 0, 0, 0], ["Ni", "2b", 0, 0, 0.5], ["Ni", "4d", 0, 0.5, 0.25]], "relaxed_in": "r²SCAN", "starting_structure": "a measured one from the Crystallography Open Database"}, "ground_state": {"method": "r²SCAN", "program": "dft", "energy_above_hull_meV_per_atom": 0, "magnetic_order": "none"}, "notes_on_the_results": {"notes": ["Relaxing moves the nearest atoms: 12 Ni by 0.04 Å inwards on average.", "A learned potential (PET-OMat) gave DFT its first guess, and found no other low minimum by pushing the atoms around this vacancy."]}, "run_times": {"this_property": ["The learned potential PET-OMat, relaxations of a supercell with a vacancy (63 atoms, 1 defect position): 28 s on 16 vCPUs (AMD EPYC).", "r²SCAN relaxation in a fixed cell, 2 runs (3×3×3 k-mesh): 27 s (64 atoms, 4 steps) and 36 s (63 atoms, 5 steps) on 16 vCPUs.", "r²SCAN single point, 4 runs (63 atoms): from 20 s (3×3×3 k-mesh) to 70 s (200 k-points) on 16 vCPUs (AMD EPYC), summing to 3.0 min.", "r²SCAN single point, 2 runs (4 atoms): 4 s (432 k-points) and 8 s (3,200 k-points) on 4 vCPUs (AMD EPYC).", "Together these used 73 vCPU-minutes.", "Its runs, timed or not, include those on the perfect crystal, but not any shared ones behind its element's energy."]}}